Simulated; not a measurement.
{"material": "Al(111) on MoSi₂(110) (molybdenum disilicide structure)", "family": "metal films on silicides and a germanide", "design": {"metal": "Al(111)", "substrate": "MoSi2(110)"}, "interface": "Al(111) on MoSi₂(110) (molybdenum disilicide structure)", "metal_structure": "fcc", "model": "A clean film on a clean face, at 0 K. It is strained to a common cell with at least six of its atoms to a layer, and never to a smaller one or a multiple of that, even where the two lattices match, so it usually meets the face at many different sites. The work of adhesion is the work to part them, or twice the metal's surface energy if that is less. The contact angle follows from it by the Young–Dupré equation.", "method": "r²SCAN+rVV10 with PAW at 450 eV, in the DFT code. The learned potential PET-MAD searched for the face's reconstruction and the film's placing, and DFT relaxed the lowest that it found, with the ceramic's lower half held and the film's outer layers rigid. There is no dipole correction. Each material's crystal and surface energy, and an insulator's band edges, were calculated once beforehand, and aren't among this design's timed runs.", "check_against_measurements": {"summary": "No measurement of wetting was found for these crystals, so the values are unchecked. On insulating oxides and halides, the same method's changes were 0.73 J/m² off, against 0.84 for predicting none.", "properties": {}}, "known_limit": "The work to part is the strained film's, while the metal's surface energy is the unstrained one. The contact angle, the cap on the work of adhesion and any interface energy therefore mix the two, and may be biased where the strain changes the film's area by over 5%, as it does in this cell. The size of that bias wasn't calculated.", "work_of_adhesion_J_per_m2": 2.06, "work_to_part_J_per_m2": 2.7, "work_to_part_before_sides_relax_J_per_m2": 2.92, "work_to_part_by_PET_MAD_J_per_m2": 2.4, "given_back_as_sides_relax_J_per_m2": {"film": 0.14, "ceramic": 0.07}, "contact_angle_degrees": 0, "metal_surface_energy_J_per_m2": 1.03, "ceramic_surface_energy_mean_of_both_faces_J_per_m2": 2.56, "first_layer_above_highest_ceramic_atom_angstrom": 2.23, "first_layer_to_nearest_ceramic_atom": {"Al–Mo": {"least_angstrom": 2.6, "mean_angstrom": 2.74, "film_atoms": 7, "film_atoms_near_the_least": 7, "near_means_within_angstrom": 0.35}, "Al–Si": {"least_angstrom": 2.55, "mean_angstrom": 2.71, "film_atoms": 7, "film_atoms_near_the_least": 6, "near_means_within_angstrom": 0.35}}, "in_the_top_angstrom_of_a_cell_of_the_bare_face": "2 Si and 1 Mo", "area_angstrom2": 53.0, "film_principal_strains": [0.0492, 0.0466], "angle_as_laid_between_film_shortest_in_plane_bond_and_face_shortest_repeat_degrees": 10.9, "k_mesh": [4, 4, 1], "crystals": ["MoSi₂ is indexed in I4/mmm, with a = 3.197 Å, c = 7.811 Å, as DFT relaxed it. It started from the Crystallography Open Database's entry 1010282, which PET-MAD relaxed first."], "structure_relaxed_by_PET_MAD": {"cell_angstrom": [[6.761, 3.913, 0.0], [-6.777, 3.913, 0.0], [0.0, 0.0, 26.802]], "elements": ["Mo", "Mo", "Mo", "Si", "Si", "Si", "Si", "Si", "Si", "Mo", "Mo", "Mo", "Si", "Si", "Si", "Si", "Si", "Si", "Mo", "Mo", "Mo", "Si", "Si", "Si", "Si", "Si", "Si", "Mo", "Mo", "Mo", "Si", "Si", "Si", "Si", "Si", "Si", "Al", "Al", "Al", "Al", "Al", "Al", "Al", "Al", "Al", "Al", "Al", "Al", "Al", "Al", "Al", "Al", "Al", "Al", "Al", "Al", "Al", "Al", "Al", "Al", "Al", "Al", "Al", "Al"], "positions_angstrom": [[1.118, 5.869, 5.577], [-3.395, 5.869, 5.577], [-1.13, 1.956, 5.577], [-3.375, 3.269, 5.5], [-1.127, 7.182, 5.5], [1.137, 3.269, 5.5], [-1.153, 4.557, 5.5], [1.112, 0.644, 5.5], [3.36, 4.557, 5.5], [-2.264, 3.913, 7.746], [0.0, 0.0, 7.746], [2.248, 3.913, 7.746], [0.002, 5.224, 7.746], [2.266, 1.312, 7.746], [-2.246, 1.312, 7.746], [2.23, 6.514, 7.746], [4.494, 2.601, 7.746], [-0.018, 2.601, 7.746], [1.12, 5.855, 10.025], [3.379, 1.957, 10.05], [-1.141, 1.97, 10.024], [-3.383, 3.268, 10.002], [5.644, 3.267, 9.997], [1.128, 3.266, 9.993], [-1.149, 4.56, 9.998], [1.116, 0.647, 9.997], [3.366, 4.562, 9.999], [-2.264, 3.907, 12.291], [-0.019, 7.826, 12.173], [2.24, 3.916, 12.273], [-0.028, 5.222, 12.218], [-4.522, 5.196, 12.236], [-2.247, 1.328, 12.228], [2.222, 6.497, 12.241], [4.502, 2.635, 12.25], [0.007, 2.605, 12.229], [2.833, 7.647, 14.52], [1.232, 5.258, 14.489], [5.492, 6.444, 14.509], [-0.022, 7.82, 14.792], [5.152, 9.351, 14.521], [-2.892, 8.022, 14.492], [1.609, 10.209, 14.504], [4.488, 7.812, 16.778], [2.616, 5.613, 16.742], [7.333, 7.294, 16.748], [1.6, 8.434, 16.827], [-0.298, 6.092, 16.818], [-1.384, 8.918, 16.816], [3.518, 10.537, 16.738], [6.097, 8.377, 18.998], [4.168, 6.142, 18.998], [2.238, 3.906, 18.998], [3.195, 8.936, 18.998], [1.266, 6.7, 18.998], [0.293, 9.495, 18.998], [-1.637, 7.26, 18.998], [2.876, 7.259, 21.302], [0.947, 5.024, 21.302], [5.778, 6.7, 21.302], [-0.026, 7.818, 21.302], [4.805, 9.495, 21.302], [-2.928, 8.377, 21.302], [1.903, 10.054, 21.302]]}, "structure_relaxed_by_DFT": {"cell_angstrom": [[6.761, 3.913, 0.0], [-6.777, 3.913, 0.0], [0.0, 0.0, 26.802]], "elements": ["Mo", "Mo", "Mo", "Si", "Si", "Si", "Si", "Si", "Si", "Mo", "Mo", "Mo", "Si", "Si", "Si", "Si", "Si", "Si", "Mo", "Mo", "Mo", "Si", "Si", "Si", "Si", "Si", "Si", "Mo", "Mo", "Mo", "Si", "Si", "Si", "Si", "Si", "Si", "Al", "Al", "Al", "Al", "Al", "Al", "Al", "Al", "Al", "Al", "Al", "Al", "Al", "Al", "Al", "Al", "Al", "Al", "Al", "Al", "Al", "Al", "Al", "Al", "Al", "Al", "Al", "Al"], "positions_angstrom": [[1.118, 5.869, 5.577], [-3.395, 5.869, 5.577], [-1.13, 1.956, 5.577], [-3.375, 3.269, 5.5], [-1.127, 7.182, 5.5], [1.137, 3.269, 5.5], [-1.153, 4.557, 5.5], [1.112, 0.644, 5.5], [3.36, 4.557, 5.5], [-2.264, 3.913, 7.746], [0.0, 0.0, 7.746], [2.248, 3.913, 7.746], [0.002, 5.224, 7.746], [2.266, 1.312, 7.746], [-2.246, 1.312, 7.746], [2.23, 6.514, 7.746], [4.494, 2.601, 7.746], [-0.018, 2.601, 7.746], [1.124, 5.855, 10.008], [3.381, 1.956, 10.018], [-1.138, 1.972, 10.009], [-3.381, 3.268, 10.012], [5.636, 3.26, 9.992], [1.132, 3.268, 10.004], [-1.15, 4.557, 10.006], [1.124, 0.652, 9.989], [3.365, 4.559, 10.01], [-2.262, 3.91, 12.28], [-0.015, 7.828, 12.123], [2.245, 3.917, 12.263], [-0.03, 5.223, 12.239], [-4.524, 5.189, 12.244], [-2.245, 1.326, 12.255], [2.233, 6.502, 12.251], [4.506, 2.643, 12.255], [0.012, 2.605, 12.249], [2.816, 7.668, 14.488], [1.252, 5.288, 14.445], [5.485, 6.442, 14.472], [-0.036, 7.832, 14.722], [5.156, 9.367, 14.489], [-2.888, 7.999, 14.47], [1.572, 10.207, 14.465], [4.484, 7.817, 16.772], [2.634, 5.585, 16.722], [7.35, 7.31, 16.726], [1.577, 8.418, 16.805], [-0.284, 6.11, 16.784], [-1.366, 8.912, 16.792], [3.478, 10.551, 16.731], [6.1, 8.374, 18.988], [4.17, 6.138, 18.988], [2.241, 3.902, 18.988], [3.197, 8.932, 18.988], [1.268, 6.697, 18.988], [0.295, 9.491, 18.988], [-1.634, 7.256, 18.988], [2.878, 7.256, 21.291], [0.949, 5.02, 21.291], [5.781, 6.696, 21.291], [-0.024, 7.814, 21.291], [4.808, 9.491, 21.291], [-2.926, 8.373, 21.291], [1.906, 10.05, 21.291]]}, "work_of_adhesion_is_capped": "The calculated work to part is larger than the metal's own work of cohesion, so the work of adhesion is the latter. The work to part is the interface's, and a margin of under about 0.1 J/m² doesn't settle which would break first.", "run_times": ["search of a film's placings with PET-MAD (64 atoms): 55 s on 16 vCPUs (AMD EPYC).", "r²SCAN+rVV10 relaxation of a slab, 5 runs (28 to 64 atoms): 34 to 78 s each on 16 vCPUs (AMD EPYC)."]}